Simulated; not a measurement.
{"series": "A film of polar (Pca2₁) Hf₀.₅Zr₀.₅O₂ (001), at the polar bulk's lattice, between O-ended RuO₂(100) electrodes", "what_changes": "the film's thickness", "about": "These values are gathered from the members' own records, and the series may have further members that aren't given here. A pair of members is compared in the methods that have both. The methods disagree on it if two put it in opposite orders, each by more than any stated margin, and it's otherwise too close to tell if one is within that margin. Signs are counted likewise. A percentage is null where the mean size is within the margin. Agreement between methods doesn't show that they're right.", "quantities": [{"quantity": "the upward polarisation in the film's middle, as a share of the bulk's at the same strain, after relaxing from the upward state", "methods_and_checks": ["Each is a shorted, periodic stack at 0 K, relaxed in r²SCAN+rVV10 in VASP from one domain, with interfaces that the learned potential PET-MAD proposed. The other methods are single points on that structure. The electrodes are strained onto the film, by amounts and in cells that can differ between members. An alloy is one ordered arrangement. A stack with an electrode of pure Fe, Co or Ni has collinear spin, and any other has no spin, even if it's magnetic. The barriers' changes on switching also miss our mark. Eight are a mean of 0.7 eV (130%) from measured ones, which is worse than guessing no change. SrRuO₃'s screening length on BaTiO₃ is 2.1 and 3.4 times two measured ones. An electrode twice as thick moved two stacks' changes by 0.05 eV (14 and 10%). Faces of nearly the same energy can have very different barriers, and the search can miss a lower one. Between HfO₂, Hf₀.₅Zr₀.₅O₂ and ZrO₂ on one electrode, beyond the usual shift between those films, 30% of the barriers differed by over 0.25 eV (14% of their mean), and the worst by 2.5 eV, which can reverse the change on switching. So such a difference may come from the face that was found, and not from the film or electrode."], "members": [{"member": "4 cation planes", "note": "Polarised upwards: Its middle distorted out of its phase, and lies 0.23 Å (rms) from the nearest, the tetragonal one. The film is reconstructed at both faces, which can move a barrier by several tenths of an eV. It has doubts on its thinness.", "r²SCAN+rVV10": 0.11}, {"member": "6 cation planes", "note": "Polarised upwards: Its middle distorted out of its phase, and lies 0.29 Å (rms) from the nearest, the Pbcn one. The film is reconstructed at both faces, which can move a barrier by several tenths of an eV. It has doubts on its thinness.", "r²SCAN+rVV10": 0.19}, {"member": "8 cation planes", "note": "The film is reconstructed at both faces, which can move a barrier by several tenths of an eV. It has doubts on spin.", "r²SCAN+rVV10": 0.64}, {"member": "10 cation planes", "note": "The film is reconstructed at both faces, which can move a barrier by several tenths of an eV. It has doubts on spin.", "r²SCAN+rVV10": 0.76}]}, {"quantity": "the electron barrier at the top electrode, with the polarisation pointing towards it, with HSE06's band edges, in eV", "methods_and_checks": ["Each is a shorted, periodic stack at 0 K, relaxed in r²SCAN+rVV10 in VASP from one domain, with interfaces that the learned potential PET-MAD proposed. The other methods are single points on that structure. The electrodes are strained onto the film, by amounts and in cells that can differ between members. An alloy is one ordered arrangement. A stack with an electrode of pure Fe, Co or Ni has collinear spin, and any other has no spin, even if it's magnetic. A barrier is the distance from the Fermi level to the film's band edge, extrapolated to its outermost cations along the straight line of the electrostatic potential at its middle's atoms, whose slope is the field. In a polar (001) fluorite that line is fitted with a tail from each face, which falls to 31% a plane, so its field is the one that the middle would have without the faces' distortions. The values with HSE06's edges are r²SCAN+rVV10's, moved by HSE06's shift of the edge in the film's bulk, so for one bulk their changes are r²SCAN+rVV10's own. These ideal interfaces miss our marks against measured ones, which are rough, oxidised and full of defects. Our 52 barriers with HSE06's edges are a mean of 0.6 eV (28%) off, counting three that we couldn't calculate as wholly wrong, and their changes between electrodes 0.47 eV (94%), with 71% of signs right. In GaN the Fermi level always came out too near the valence band, by up to 1.2 eV. In our own tests, HSE06 in the whole stack differed from its edges alone by a mean of 0.15 eV, and by up to 0.7 (25%). An electrode twice as thick moved two stacks' barriers by up to 0.07 eV (3%), and Quantum ESPRESSO matched VASP's PBEsol barriers to a mean of 0.01 eV (under 1%). Faces of nearly the same energy can have very different barriers, and the search can miss a lower one. Between HfO₂, Hf₀.₅Zr₀.₅O₂ and ZrO₂ on one electrode, beyond the usual shift between those films, 30% of the barriers differed by over 0.25 eV (14% of their mean), and the worst by 2.5 eV, which can reverse the change on switching. So such a difference may come from the face that was found, and not from the film or electrode."], "members": [{"member": "8 cation planes", "note": "The film is reconstructed at both faces, which can move a barrier by several tenths of an eV. It has doubts on spin.", "HSE06's edges on r²SCAN+rVV10's line-up": 2.56}, {"member": "10 cation planes", "note": "The film is reconstructed at both faces, which can move a barrier by several tenths of an eV. It has doubts on spin.", "HSE06's edges on r²SCAN+rVV10's line-up": 2.38}]}, {"quantity": "the electron barrier at the top electrode, with the polarisation pointing towards it, in eV", "methods_and_checks": ["Each is a shorted, periodic stack at 0 K, relaxed in r²SCAN+rVV10 in VASP from one domain, with interfaces that the learned potential PET-MAD proposed. The other methods are single points on that structure. The electrodes are strained onto the film, by amounts and in cells that can differ between members. An alloy is one ordered arrangement. A stack with an electrode of pure Fe, Co or Ni has collinear spin, and any other has no spin, even if it's magnetic. A barrier is the distance from the Fermi level to the film's band edge, extrapolated to its outermost cations along the straight line of the electrostatic potential at its middle's atoms, whose slope is the field. In a polar (001) fluorite that line is fitted with a tail from each face, which falls to 31% a plane, so its field is the one that the middle would have without the faces' distortions. These ideal interfaces miss our marks against measured ones, which are rough, oxidised and full of defects. Our 52 barriers with HSE06's edges are a mean of 0.6 eV (28%) off, counting three that we couldn't calculate as wholly wrong, and their changes between electrodes 0.47 eV (94%), with 71% of signs right. In GaN the Fermi level always came out too near the valence band, by up to 1.2 eV. In our own tests, HSE06 in the whole stack differed from its edges alone by a mean of 0.15 eV, and by up to 0.7 (25%). An electrode twice as thick moved two stacks' barriers by up to 0.07 eV (3%), and Quantum ESPRESSO matched VASP's PBEsol barriers to a mean of 0.01 eV (under 1%). Faces of nearly the same energy can have very different barriers, and the search can miss a lower one. Between HfO₂, Hf₀.₅Zr₀.₅O₂ and ZrO₂ on one electrode, beyond the usual shift between those films, 30% of the barriers differed by over 0.25 eV (14% of their mean), and the worst by 2.5 eV, which can reverse the change on switching. So such a difference may come from the face that was found, and not from the film or electrode."], "members": [{"member": "8 cation planes", "note": "The film is reconstructed at both faces, which can move a barrier by several tenths of an eV. It has doubts on spin.", "r²SCAN+rVV10": 2.14, "PBEsol": 1.78, "LDA": 1.73, "RPBE": 1.9, "TASK": 2.57}, {"member": "10 cation planes", "note": "The film is reconstructed at both faces, which can move a barrier by several tenths of an eV. It has doubts on spin.", "r²SCAN+rVV10": 1.96, "PBEsol": 1.63, "LDA": 1.57, "RPBE": 1.73, "TASK": 2.37}], "agreement": {"margin": 0.05, "all methods": {"on_each_member's_sign": {"agree": 2, "disagree": 0}, "on_each_pair's_order": {"agree": 1, "disagree": 0}}, "PBEsol against r²SCAN+rVV10": {"on_each_member's_sign": {"agree": 2, "disagree": 0}, "on_each_pair's_order": {"agree": 1, "disagree": 0}, "mean_difference": -0.345, "mean_absolute_difference_as_percent_of_the_mean_size": 16.8, "mean_absolute_difference_in_changes_between_members_as_percent_of_their_mean_size": 16.7}, "LDA against r²SCAN+rVV10": {"on_each_member's_sign": {"agree": 2, "disagree": 0}, "on_each_pair's_order": {"agree": 1, "disagree": 0}, "mean_difference": -0.4, "mean_absolute_difference_as_percent_of_the_mean_size": 19.5, "mean_absolute_difference_in_changes_between_members_as_percent_of_their_mean_size": 11.1}, "RPBE against r²SCAN+rVV10": {"on_each_member's_sign": {"agree": 2, "disagree": 0}, "on_each_pair's_order": {"agree": 1, "disagree": 0}, "mean_difference": -0.235, "mean_absolute_difference_as_percent_of_the_mean_size": 11.5, "mean_absolute_difference_in_changes_between_members_as_percent_of_their_mean_size": 5.6}, "TASK against r²SCAN+rVV10": {"on_each_member's_sign": {"agree": 2, "disagree": 0}, "on_each_pair's_order": {"agree": 1, "disagree": 0}, "mean_difference": 0.42, "mean_absolute_difference_as_percent_of_the_mean_size": 20.5, "mean_absolute_difference_in_changes_between_members_as_percent_of_their_mean_size": 11.1}}}, {"quantity": "the electron barrier at the top electrode, with the polarisation pointing away from it, with HSE06's band edges, in eV", "methods_and_checks": ["Each is a shorted, periodic stack at 0 K, relaxed in r²SCAN+rVV10 in VASP from one domain, with interfaces that the learned potential PET-MAD proposed. The other methods are single points on that structure. The electrodes are strained onto the film, by amounts and in cells that can differ between members. An alloy is one ordered arrangement. A stack with an electrode of pure Fe, Co or Ni has collinear spin, and any other has no spin, even if it's magnetic. A barrier is the distance from the Fermi level to the film's band edge, extrapolated to its outermost cations along the straight line of the electrostatic potential at its middle's atoms, whose slope is the field. In a polar (001) fluorite that line is fitted with a tail from each face, which falls to 31% a plane, so its field is the one that the middle would have without the faces' distortions. The values with HSE06's edges are r²SCAN+rVV10's, moved by HSE06's shift of the edge in the film's bulk, so for one bulk their changes are r²SCAN+rVV10's own. These ideal interfaces miss our marks against measured ones, which are rough, oxidised and full of defects. Our 52 barriers with HSE06's edges are a mean of 0.6 eV (28%) off, counting three that we couldn't calculate as wholly wrong, and their changes between electrodes 0.47 eV (94%), with 71% of signs right. In GaN the Fermi level always came out too near the valence band, by up to 1.2 eV. In our own tests, HSE06 in the whole stack differed from its edges alone by a mean of 0.15 eV, and by up to 0.7 (25%). An electrode twice as thick moved two stacks' barriers by up to 0.07 eV (3%), and Quantum ESPRESSO matched VASP's PBEsol barriers to a mean of 0.01 eV (under 1%). Faces of nearly the same energy can have very different barriers, and the search can miss a lower one. Between HfO₂, Hf₀.₅Zr₀.₅O₂ and ZrO₂ on one electrode, beyond the usual shift between those films, 30% of the barriers differed by over 0.25 eV (14% of their mean), and the worst by 2.5 eV, which can reverse the change on switching. So such a difference may come from the face that was found, and not from the film or electrode."], "members": [{"member": "8 cation planes", "note": "The film is reconstructed at both faces, which can move a barrier by several tenths of an eV. It has doubts on spin.", "HSE06's edges on r²SCAN+rVV10's line-up": 4.16}, {"member": "10 cation planes", "note": "The film is reconstructed at both faces, which can move a barrier by several tenths of an eV. It has doubts on spin.", "HSE06's edges on r²SCAN+rVV10's line-up": 4.01}]}, {"quantity": "the electron barrier at the top electrode, with the polarisation pointing away from it, in eV", "methods_and_checks": ["Each is a shorted, periodic stack at 0 K, relaxed in r²SCAN+rVV10 in VASP from one domain, with interfaces that the learned potential PET-MAD proposed. The other methods are single points on that structure. The electrodes are strained onto the film, by amounts and in cells that can differ between members. An alloy is one ordered arrangement. A stack with an electrode of pure Fe, Co or Ni has collinear spin, and any other has no spin, even if it's magnetic. A barrier is the distance from the Fermi level to the film's band edge, extrapolated to its outermost cations along the straight line of the electrostatic potential at its middle's atoms, whose slope is the field. In a polar (001) fluorite that line is fitted with a tail from each face, which falls to 31% a plane, so its field is the one that the middle would have without the faces' distortions. These ideal interfaces miss our marks against measured ones, which are rough, oxidised and full of defects. Our 52 barriers with HSE06's edges are a mean of 0.6 eV (28%) off, counting three that we couldn't calculate as wholly wrong, and their changes between electrodes 0.47 eV (94%), with 71% of signs right. In GaN the Fermi level always came out too near the valence band, by up to 1.2 eV. In our own tests, HSE06 in the whole stack differed from its edges alone by a mean of 0.15 eV, and by up to 0.7 (25%). An electrode twice as thick moved two stacks' barriers by up to 0.07 eV (3%), and Quantum ESPRESSO matched VASP's PBEsol barriers to a mean of 0.01 eV (under 1%). Faces of nearly the same energy can have very different barriers, and the search can miss a lower one. Between HfO₂, Hf₀.₅Zr₀.₅O₂ and ZrO₂ on one electrode, beyond the usual shift between those films, 30% of the barriers differed by over 0.25 eV (14% of their mean), and the worst by 2.5 eV, which can reverse the change on switching. So such a difference may come from the face that was found, and not from the film or electrode."], "members": [{"member": "8 cation planes", "note": "The film is reconstructed at both faces, which can move a barrier by several tenths of an eV. It has doubts on spin.", "r²SCAN+rVV10": 3.73, "PBEsol": 3.22, "LDA": 3.17, "RPBE": 3.34, "TASK": 4.3}, {"member": "10 cation planes", "note": "The film is reconstructed at both faces, which can move a barrier by several tenths of an eV. It has doubts on spin.", "r²SCAN+rVV10": 3.59, "PBEsol": 3.1, "LDA": 3.05, "RPBE": 3.21, "TASK": 4.15}], "agreement": {"margin": 0.05, "all methods": {"on_each_member's_sign": {"agree": 2, "disagree": 0}, "on_each_pair's_order": {"agree": 1, "disagree": 0}}, "PBEsol against r²SCAN+rVV10": {"on_each_member's_sign": {"agree": 2, "disagree": 0}, "on_each_pair's_order": {"agree": 1, "disagree": 0}, "mean_difference": -0.5, "mean_absolute_difference_as_percent_of_the_mean_size": 13.7, "mean_absolute_difference_in_changes_between_members_as_percent_of_their_mean_size": 14.3}, "LDA against r²SCAN+rVV10": {"on_each_member's_sign": {"agree": 2, "disagree": 0}, "on_each_pair's_order": {"agree": 1, "disagree": 0}, "mean_difference": -0.55, "mean_absolute_difference_as_percent_of_the_mean_size": 15.0, "mean_absolute_difference_in_changes_between_members_as_percent_of_their_mean_size": 14.3}, "RPBE against r²SCAN+rVV10": {"on_each_member's_sign": {"agree": 2, "disagree": 0}, "on_each_pair's_order": {"agree": 1, "disagree": 0}, "mean_difference": -0.385, "mean_absolute_difference_as_percent_of_the_mean_size": 10.5, "mean_absolute_difference_in_changes_between_members_as_percent_of_their_mean_size": 7.1}, "TASK against r²SCAN+rVV10": {"on_each_member's_sign": {"agree": 2, "disagree": 0}, "on_each_pair's_order": {"agree": 1, "disagree": 0}, "mean_difference": 0.565, "mean_absolute_difference_as_percent_of_the_mean_size": 15.4, "mean_absolute_difference_in_changes_between_members_as_percent_of_their_mean_size": 7.1}}}, {"quantity": "the top electrode's electron barrier with the polarisation pointing away from it, less that with it pointing towards it, in eV", "methods_and_checks": ["Each is a shorted, periodic stack at 0 K, relaxed in r²SCAN+rVV10 in VASP from one domain, with interfaces that the learned potential PET-MAD proposed. The other methods are single points on that structure. The electrodes are strained onto the film, by amounts and in cells that can differ between members. An alloy is one ordered arrangement. A stack with an electrode of pure Fe, Co or Ni has collinear spin, and any other has no spin, even if it's magnetic. A barrier is the distance from the Fermi level to the film's band edge, extrapolated to its outermost cations along the straight line of the electrostatic potential at its middle's atoms, whose slope is the field. In a polar (001) fluorite that line is fitted with a tail from each face, which falls to 31% a plane, so its field is the one that the middle would have without the faces' distortions. A cubic electrode on a perovskite starts from one registry in both polarities, and otherwise each polarity has its own lowest interfaces. A change in their bonding can outweigh the imperfect screening, and reverse the sign. The barriers' changes on switching also miss our mark. Eight are a mean of 0.7 eV (130%) from measured ones, which is worse than guessing no change. SrRuO₃'s screening length on BaTiO₃ is 2.1 and 3.4 times two measured ones. An electrode twice as thick moved two stacks' changes by 0.05 eV (14 and 10%). Faces of nearly the same energy can have very different barriers, and the search can miss a lower one. Between HfO₂, Hf₀.₅Zr₀.₅O₂ and ZrO₂ on one electrode, beyond the usual shift between those films, 30% of the barriers differed by over 0.25 eV (14% of their mean), and the worst by 2.5 eV, which can reverse the change on switching. So such a difference may come from the face that was found, and not from the film or electrode."], "members": [{"member": "8 cation planes", "note": "The film is reconstructed at both faces, which can move a barrier by several tenths of an eV. It has doubts on spin.", "r²SCAN+rVV10": 1.59, "PBEsol": 1.44, "LDA": 1.44, "RPBE": 1.44, "TASK": 1.73}, {"member": "10 cation planes", "note": "The film is reconstructed at both faces, which can move a barrier by several tenths of an eV. It has doubts on spin.", "r²SCAN+rVV10": 1.63, "PBEsol": 1.47, "LDA": 1.48, "RPBE": 1.48, "TASK": 1.78}], "agreement": {"margin": 0.05, "all methods": {"on_each_member's_sign": {"agree": 2, "disagree": 0}, "on_each_pair's_order": {"agree": 0, "disagree": 0, "too_close_to_tell": 1}}, "PBEsol against r²SCAN+rVV10": {"on_each_member's_sign": {"agree": 2, "disagree": 0}, "on_each_pair's_order": {"agree": 0, "disagree": 0, "too_close_to_tell": 1}, "mean_difference": -0.155, "mean_absolute_difference_as_percent_of_the_mean_size": 9.6, "mean_absolute_difference_in_changes_between_members_as_percent_of_their_mean_size": null}, "LDA against r²SCAN+rVV10": {"on_each_member's_sign": {"agree": 2, "disagree": 0}, "on_each_pair's_order": {"agree": 0, "disagree": 0, "too_close_to_tell": 1}, "mean_difference": -0.15, "mean_absolute_difference_as_percent_of_the_mean_size": 9.3, "mean_absolute_difference_in_changes_between_members_as_percent_of_their_mean_size": null}, "RPBE against r²SCAN+rVV10": {"on_each_member's_sign": {"agree": 2, "disagree": 0}, "on_each_pair's_order": {"agree": 0, "disagree": 0, "too_close_to_tell": 1}, "mean_difference": -0.15, "mean_absolute_difference_as_percent_of_the_mean_size": 9.3, "mean_absolute_difference_in_changes_between_members_as_percent_of_their_mean_size": null}, "TASK against r²SCAN+rVV10": {"on_each_member's_sign": {"agree": 2, "disagree": 0}, "on_each_pair's_order": {"agree": 0, "disagree": 0, "too_close_to_tell": 1}, "mean_difference": 0.145, "mean_absolute_difference_as_percent_of_the_mean_size": 9.0, "mean_absolute_difference_in_changes_between_members_as_percent_of_their_mean_size": null}}}, {"quantity": "the top electrode's effective screening length, in Å", "methods_and_checks": ["Each is a shorted, periodic stack at 0 K, relaxed in r²SCAN+rVV10 in VASP from one domain, with interfaces that the learned potential PET-MAD proposed. The other methods are single points on that structure. The electrodes are strained onto the film, by amounts and in cells that can differ between members. An alloy is one ordered arrangement. A stack with an electrode of pure Fe, Co or Ni has collinear spin, and any other has no spin, even if it's magnetic. A barrier is the distance from the Fermi level to the film's band edge, extrapolated to its outermost cations along the straight line of the electrostatic potential at its middle's atoms, whose slope is the field. In a polar (001) fluorite that line is fitted with a tail from each face, which falls to 31% a plane, so its field is the one that the middle would have without the faces' distortions. The effective screening length is ε₀ times the barrier's change on switching, over the displacement field's. A cubic electrode on a perovskite starts from one registry in both polarities, and otherwise each polarity has its own lowest interfaces. A change in their bonding can outweigh the imperfect screening, and reverse the sign. The barriers' changes on switching also miss our mark. Eight are a mean of 0.7 eV (130%) from measured ones, which is worse than guessing no change. SrRuO₃'s screening length on BaTiO₃ is 2.1 and 3.4 times two measured ones. An electrode twice as thick moved two stacks' changes by 0.05 eV (14 and 10%). Faces of nearly the same energy can have very different barriers, and the search can miss a lower one. Between HfO₂, Hf₀.₅Zr₀.₅O₂ and ZrO₂ on one electrode, beyond the usual shift between those films, 30% of the barriers differed by over 0.25 eV (14% of their mean), and the worst by 2.5 eV, which can reverse the change on switching. So such a difference may come from the face that was found, and not from the film or electrode."], "members": [{"member": "8 cation planes", "note": "The film is reconstructed at both faces, which can move a barrier by several tenths of an eV. It has doubts on spin.", "r²SCAN+rVV10": 0.23}, {"member": "10 cation planes", "note": "The film is reconstructed at both faces, which can move a barrier by several tenths of an eV. It has doubts on spin.", "r²SCAN+rVV10": 0.189}]}, {"quantity": "the field along the polarisation, in MV/cm", "methods_and_checks": ["Each is a shorted, periodic stack at 0 K, relaxed in r²SCAN+rVV10 in VASP from one domain, with interfaces that the learned potential PET-MAD proposed. The other methods are single points on that structure. The electrodes are strained onto the film, by amounts and in cells that can differ between members. An alloy is one ordered arrangement. A stack with an electrode of pure Fe, Co or Ni has collinear spin, and any other has no spin, even if it's magnetic. A barrier is the distance from the Fermi level to the film's band edge, extrapolated to its outermost cations along the straight line of the electrostatic potential at its middle's atoms, whose slope is the field. In a polar (001) fluorite that line is fitted with a tail from each face, which falls to 31% a plane, so its field is the one that the middle would have without the faces' distortions. A cubic electrode on a perovskite starts from one registry in both polarities, and otherwise each polarity has its own lowest interfaces. A change in their bonding can outweigh the imperfect screening, and reverse the sign. The barriers' changes on switching also miss our mark. Eight are a mean of 0.7 eV (130%) from measured ones, which is worse than guessing no change. SrRuO₃'s screening length on BaTiO₃ is 2.1 and 3.4 times two measured ones. An electrode twice as thick moved two stacks' changes by 0.05 eV (14 and 10%). Faces of nearly the same energy can have very different barriers, and the search can miss a lower one. Between HfO₂, Hf₀.₅Zr₀.₅O₂ and ZrO₂ on one electrode, beyond the usual shift between those films, 30% of the barriers differed by over 0.25 eV (14% of their mean), and the worst by 2.5 eV, which can reverse the change on switching. So such a difference may come from the face that was found, and not from the film or electrode."], "members": [{"member": "8 cation planes", "note": "The film is reconstructed at both faces, which can move a barrier by several tenths of an eV. It has doubts on spin.", "r²SCAN+rVV10": -8.99, "PBEsol": -8.13, "LDA": -8.13, "RPBE": -8.15, "TASK": -9.79}, {"member": "10 cation planes", "note": "The film is reconstructed at both faces, which can move a barrier by several tenths of an eV. It has doubts on spin.", "r²SCAN+rVV10": -7.16, "PBEsol": -6.46, "LDA": -6.52, "RPBE": -6.52, "TASK": -7.82}], "agreement": {"margin": 0.3, "all methods": {"on_each_member's_sign": {"agree": 2, "disagree": 0}, "on_each_pair's_order": {"agree": 1, "disagree": 0}}, "PBEsol against r²SCAN+rVV10": {"on_each_member's_sign": {"agree": 2, "disagree": 0}, "on_each_pair's_order": {"agree": 1, "disagree": 0}, "mean_difference": 0.78, "mean_absolute_difference_as_percent_of_the_mean_size": 9.7, "mean_absolute_difference_in_changes_between_members_as_percent_of_their_mean_size": 8.7}, "LDA against r²SCAN+rVV10": {"on_each_member's_sign": {"agree": 2, "disagree": 0}, "on_each_pair's_order": {"agree": 1, "disagree": 0}, "mean_difference": 0.75, "mean_absolute_difference_as_percent_of_the_mean_size": 9.3, "mean_absolute_difference_in_changes_between_members_as_percent_of_their_mean_size": 12.0}, "RPBE against r²SCAN+rVV10": {"on_each_member's_sign": {"agree": 2, "disagree": 0}, "on_each_pair's_order": {"agree": 1, "disagree": 0}, "mean_difference": 0.74, "mean_absolute_difference_as_percent_of_the_mean_size": 9.2, "mean_absolute_difference_in_changes_between_members_as_percent_of_their_mean_size": 10.9}, "TASK against r²SCAN+rVV10": {"on_each_member's_sign": {"agree": 2, "disagree": 0}, "on_each_pair's_order": {"agree": 1, "disagree": 0}, "mean_difference": -0.73, "mean_absolute_difference_as_percent_of_the_mean_size": 9.0, "mean_absolute_difference_in_changes_between_members_as_percent_of_their_mean_size": 7.7}}}]}